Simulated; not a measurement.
{"formula": "Na2PtF6", "space_group": "P321", "property": "electronic permittivity and Born charges", "method": {"name": "HSE06 perturbation theory, with the ions held, on the structure from r²SCAN", "program": "dft", "known_error": "In our tests of HSE06 on 19 crystals without moments, the electronic permittivity was typically 2% from the measured one, and at worst 35% too low."}, "notes": ["The indices and the reflectance, at normal incidence, hold well below the gap and above the vibrations, and the polarisability is by Clausius and Mossotti's relation. A single permittivity is a mean over directions, and the single index and the reflectance follow from the mean electronic permittivity. The principal indices are listed lowest first, and the birefringence is their spread.", "Tensors have x along a and y in the plane of a and b, and a Born tensor is that of the atom at its site's listed position, with a row for each direction of the field. An element's sites are numbered in the structure's order.", "The structure's stability wasn't tested in HSE06.", "The values leave out spin–orbit coupling.", "The remaining notes are on the crystal's structure and ground state.", "In our tests on compounds of Rh, Ir, Pd, Pt or Au with oxygen or a halogen, the gap in r²SCAN was typically 30 to 50% narrower than HSE06's, which may itself be too wide.", "With spin–orbit coupling a gap in r²SCAN is usually too narrow, so it needn't be nearer the real one than the gap without."], "structure": {"cell": {"a": 9.301, "c": 5.11}, "sites": [["Na", "3e", 0.3676, 0, 0], ["Na", "3f", 0.7014, 0, 0.5], ["Pt", "1a", 0, 0, 0], ["Pt", "2d", "1/3", "2/3", 0.4967], ["F", "6g", 0.095, 0.2016, 0.2086], ["F", "6g", 0.1348, 0.5849, 0.2821], ["F", "6g", 0.2208, 0.4671, 0.7107]], "relaxed_in": "r²SCAN", "starting_structure": "a calculated one from the Materials Project"}, "values": {"electronic_permittivity": 2.1, "refractive_index": 1.45, "principal_refractive_indices": [1.431, 1.458, 1.458], "birefringence": 0.026, "reflectance_below_the_gap": 0.034, "electronic_polarisability_Å3_per_formula_unit": 8.17, "electronic_permittivity_tensor": [[2.12, 0, 0], [0, 2.12, 0], [0, 0, 2.05]], "born_charges_e": [{"site": "Na1", "mean": 1.16, "tensor": [[1.12, 0, 0], [0, 1.19, 0], [0, 0.11, 1.17]]}, {"site": "Na2", "mean": 1.09, "tensor": [[1.18, 0, 0], [0, 1.13, 0], [0, 0.12, 0.96]]}, {"site": "Pt1", "mean": 2.94, "tensor": [[3.01, 0, 0], [0, 3.01, 0], [0, 0, 2.79]]}, {"site": "Pt2", "mean": 2.89, "tensor": [[2.98, -0.02, 0], [0.02, 2.98, 0], [0, 0, 2.72]]}, {"site": "F1", "mean": -0.86, "tensor": [[-0.47, 0.03, -0.04], [0.01, -1.29, -0.53], [-0.04, -0.54, -0.83]]}, {"site": "F2", "mean": -0.86, "tensor": [[-1.15, -0.32, -0.46], [-0.31, -0.62, -0.26], [-0.45, -0.26, -0.81]]}, {"site": "F3", "mean": -0.86, "tensor": [[-0.48, -0.05, 0.08], [-0.07, -1.28, 0.53], [0.1, 0.53, -0.81]]}]}, "measured": ["Measured: refractive index 1.448 (single crystal, least principal value).", "Measured: refractive index 1.469 (single crystal, middle principal value)."], "ground_state": {"method": "r²SCAN", "program": "dft", "energy_above_hull_meV_per_atom": 0, "magnetic_order": "none"}, "run_times": {"this_property": ["HSE06 single point (27 atoms, 9 k-points): 12 s on 16 vCPUs (AMD EPYC).", "HSE06 DFPT permittivity and Born charges with their ground state (27 atoms, 9 k-points, further k-points of its own for the field's response): 56 s on 16 vCPUs (AMD EPYC).", "Together these used 18 vCPU-minutes."]}}